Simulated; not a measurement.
{"formula": "Ba3InSe4Br", "space_group": "I4/mcm", "property": "point defect", "of": {"defect": "Br vacancy"}, "method": {"name": "DD-RSH-CAM supercell at one k-point, with the atoms held where r²SCAN+rVV10 left them after a search in PBEsol, and corrected for its size", "program": "VASP 6.6.1, with our DFT code for the band gap and the permittivities, and pydefect 0.10.1 for the correction", "known_error": "Seven anion vacancies' levels were 0.2 eV from measured ones on average."}, "notes": ["Charges from +1 to −1 were calculated, in a supercell of 54 atoms whose images lie 9.7 Å apart. There, at one mean-value k-point, away from Γ, VASP relaxed seven defect structures with PBEsol, and then, with r²SCAN+rVV10, the best at each charge that the defect held. A relaxation stops, often at its first step in the second functional, once it is predicted to gain under 4 meV more in the first or 8 meV in the second, and that gain is counted. One that runs out of steps may have up to 50 meV left. The size correction (after Kumagai and Oba) uses a static permittivity of 16 to 20 by axis.", "VASP then ran DD-RSH-CAM on four of the defect's structures and on the perfect cell, with the atoms held. Those are the states that were stable in r²SCAN or might become so, and the hybrid hasn't tested any other charge. The valence-band top is the perfect cell's highest level, moved by r²SCAN's step from its k-point to the true top, and the gap of 3.7 eV is DD-RSH-CAM's by our DFT code. DD-RSH-CAM's share of exact exchange falls from 100% at short range to 19% at long range, which is the inverse of the crystal's electronic permittivity, and is half way between at 0.4 Å.", "The remaining notes are on the crystal's structure and ground state.", "The gap in r²SCAN+rVV10 is typically 20 to 30% too narrow, by our tests."], "caution": "Some of these results are doubtful; see the notes after them.", "structure": {"cell": {"a": 8.663, "c": 14.992}, "sites": [["Ba", "4a", 0, 0, 0.25], ["Ba", "8h", 0.1506, 0.6506, 0], ["In", "4b", 0, 0.5, 0.25], ["Se", "16l", 0.1614, 0.6614, 0.3578], ["Br", "4c", 0, 0, 0]], "relaxed_in": "r²SCAN+rVV10", "starting_structure": "a calculated one from the Open Quantum Materials Database"}, "values": {"host_band_gap_eV": 3.72, "stable_charges": [1, -1], "transition_levels": [{"charges": "+1/-1", "above_valence_band_eV": 2.46, "below_conduction_band_eV": 1.27}]}, "ground_state": {"method": "r²SCAN+rVV10", "program": "our DFT code", "energy_above_hull_meV_per_atom": 0, "magnetic_order": "none"}, "notes_on_the_results": {"notes": ["As the Fermi level rises through the gap, the defect's charge goes from +1 to −1. (+1/−1) lies 2.46 eV above the valence-band top and 1.27 eV below the conduction-band bottom. It takes more than one electron at once (negative U), and there the charge 0 lies 0.72 eV higher.", "Counting from the valence-band top, the study from r²SCAN+rVV10's energies, in HSE06's gap of 3.1 eV, has (+1/−1) at 1.95 eV. That puts (+1/−1) 1.20 eV below HSE06's conduction-band bottom.", "At a charge of +1, its 6 nearest Ba (at first 3.30 to 3.75 Å away) move about 0.1 Å outwards, and its 8 nearest Se (at first 3.89 Å away) move about 0.15 Å inwards. At a charge of −1, one Se atom nearby moves 3.7 Å, into the empty site, and then has 6 Ba at 3.17 to 3.58 Å.", "At a charge of +1 at least one starting structure didn't settle, or rearranged the whole cell, and is left out.", "At a charge of −1 it has in effect become Se on Br's site beside a vacancy of Se. No barrier to that change was calculated, so a plain vacancy may persist, with other levels. Only the nearest neighbours are listed, so longer bonds may be left out."]}, "run_times": {"this_property": ["Our DFT code, r²SCAN DFPT permittivity and Born charges with their ground state (18 atoms, 32 k-points, further k-points of its own for the field's response): 26 s on 16 vCPUs (AMD EPYC).", "Our DFT code, RPA@r²SCAN dielectric matrix at one q-point with its ground state (18 atoms, 1 k-point, 2,347 empty bands, 100 eV screening cutoff): 78 s on 16 vCPUs (Intel Xeon).", "Our DFT code, DD-RSH-CAM single point (18 atoms, 16 k-points): 91 s on 16 vCPUs (Intel Xeon).", "Our DFT code, DD-RSH-CAM's screened stand-in single point with band energies (18 atoms, 16 k-points, bands at 2 k-points): 3.4 min on 16 vCPUs (Intel Xeon).", "Our DFT code, r²SCAN single point, 2 runs (18 atoms): 13 s (16 k-points) and 21 s (75 k-points) on 4 vCPUs (AMD EPYC).", "Our DFT code, r²SCAN single point with band energies (18 atoms, 16 k-points, bands at 37 k-points): 15 s on 16 vCPUs (AMD EPYC).", "Our DFT code, r²SCAN single point with band energies, 2 runs (18 atoms, 16 k-points): 19 s (bands at 6 k-points) and 26 s (bands at 13 k-points) on 4 vCPUs (AMD EPYC).", "Our DFT code, HSE06 single point with band energies (18 atoms, 16 k-points, bands at 2 k-points): 2.0 min on 16 vCPUs (Intel Xeon).", "Our DFT code, r²SCAN single point with band energies (18 atoms, 32 k-points, bands at 4 k-points): 9 s on 4 vCPUs (AMD EPYC).", "Our DFT code, r²SCAN DFPT Γ-point phonons, permittivity and Born charges with their ground state (18 atoms, 32 k-points, further k-points of its own for the field's response): 92 s on 16 vCPUs (Intel Xeon).", "pydefect, finite-size charge corrections, 14 runs: 2 to 6 s each on 4 vCPUs, summing to 39 s.", "Its runs, timed or not, include those on the perfect crystal, and the semilocal search for the defect's structures."]}}